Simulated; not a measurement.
{"formula": "ScAuSi", "space_group": "P2_1/m", "property": "Mössbauer parameters", "of": {"nucleus": "197Au"}, "method": {"name": "r²SCAN", "program": "dft", "known_error": "Those of linear gold(I) were 11 to 38% too small, and those of square-planar gold(III) up to 1.9 mm/s off, most of all where the measured one is near zero."}, "notes": ["Spin–orbit coupling is left out, which can move the gradients at and beside Au. In our tests it moved some heavy elements' by next to nothing, and Bi's in Bi₂Se₃ by over half.", "Where the asymmetry is near 1, the signs and Vzz's axis say little.", "The line was fitted to shifts from −1.47 to +2.45 mm/s, so one outside that range may be further off."], "values": {"sites": {"Au1": {"isomer_shift_mm_per_s": null, "quadrupole_splitting_mm_per_s": -0.78, "Vzz_1e21_V_per_m2": -6.98, "asymmetry": 0.55, "Vzz_axis": "towards a neighbouring Si"}, "Au2": {"isomer_shift_mm_per_s": null, "quadrupole_splitting_mm_per_s": -1.59, "Vzz_1e21_V_per_m2": -13.4, "asymmetry": 0.87, "Vzz_axis": "at 32° to its shortest bond (to Si)"}, "Au3": {"isomer_shift_mm_per_s": null, "quadrupole_splitting_mm_per_s": 0.48, "Vzz_1e21_V_per_m2": 4.52, "asymmetry": 0.03, "Vzz_axis": "at 43° to its shortest bond (to Si)"}}}, "structure": {"cell": {"a": 6.729, "b": 4.035, "c": 11.495, "beta": 90.5}, "sites": [["Sc", "2e", 0.0186, 0.25, 0.2074], ["Sc", "2e", 0.5237, 0.25, 0.1211], ["Sc", "2e", 0.6558, 0.25, 0.4193], ["Au", "2e", 0.0122, 0.25, 0.5934], ["Au", "2e", 0.1578, 0.25, 0.9568], ["Au", "2e", 0.6339, 0.25, 0.7085], ["Si", "2e", 0.2506, 0.25, 0.4146], ["Si", "2e", 0.2699, 0.25, 0.7503], ["Si", "2e", 0.7579, 0.25, 0.9179]], "relaxed_in": "r²SCAN", "starting_structure": "a calculated one from the Open Quantum Materials Database"}, "ground_state": {"method": "r²SCAN", "program": "dft", "energy_above_hull_meV_per_atom": 12, "magnetic_order": "none"}, "notes_on_the_results": {"notes": ["The parameters are for atoms at rest. Velocities are for the γ ray of 77.3 keV. The splitting has the sign of eQVzz, for the ground level's tabulated quadrupole moment Q of +547 mb (Stone, IAEA, INDC(NDS)-0833, 2021). A site's number counts its element's sites in the structure's order.", "At Au1 the isomer shift comes out as +2.38 mm/s.", "At Au2 the isomer shift comes out as +3.04 mm/s.", "At Au3 the isomer shift comes out as +2.65 mm/s.", "By Löwdin's projections in the DFT code, Au1's d orbitals hold 9.57 electrons, and dxy + dx²−y² − (dxz + dyz)/2 − dz² is +0.03, with z along the axis of Vzz; Au2's d orbitals hold 9.55 electrons, and dxy + dx²−y² − (dxz + dyz)/2 − dz² is +0.06, with z along the axis of Vzz; Au3's d orbitals hold 9.54 electrons, and dxy + dx²−y² − (dxz + dyz)/2 − dz² is +0.02, with z along the axis of Vzz. These counts move charge from anions to cations, so they compare only between sites with like neighbours, and to about 0.03 electron. A positive imbalance makes Vzz more positive, but uneven p orbitals, which aren't counted, often outweigh it.", "The isomer shift is against a source in Pt, from the density at the nucleus by a straight line that is fitted to the measured shifts of 12 sites. It misses those by nearly a fifth of their range, so the shift isn't given as a value.", "The remaining notes are on the crystal's structure and ground state.", "The crystal lies 12 meV per atom above another structure of this formula, a measured one (COD 1510292) in space group P-6m2."]}, "run_times": {"this_property": ["r²SCAN single point with electric field gradients (18 atoms, 616 k-points): 49 s on 16 vCPUs (Intel Xeon).", "r²SCAN single point with electric field gradients on a coarser k-mesh as a check (18 atoms, 288 k-points): 2.7 min on 4 vCPUs (Intel Xeon).", "r²SCAN single point (18 atoms, 288 k-points): 48 s on 16 vCPUs (Intel Xeon).", "Together these used 37 vCPU-minutes."]}}